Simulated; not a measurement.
{"formula": "GaAl2Sb3", "space_group": "Cc", "property": "point defect", "of": {"defect": "Fe on Ga's site"}, "method": {"name": "HSE06 supercell at one k-point, with the atoms held where r²SCAN+rVV10 left them after a search in PBEsol, and corrected for its size", "program": "VASP 6.6.1, with our DFT code for the band gap and the permittivities, and pydefect 0.10.1 for the correction", "known_error": "Twelve levels of V to Ni in five semiconductors, none an oxide or halide, lay 0.2 eV too near the valence band on average and up to 0.75."}, "notes": ["Charges from +1 to −3 were calculated, in a supercell of 48 atoms whose images lie 11.5 Å apart. There, at one mean-value k-point, away from Γ, VASP relaxed 23 defect structures with PBEsol, and then, with r²SCAN+rVV10, the best at each charge that the defect held. A relaxation stops, often at its first step in the second functional, once it is predicted to gain under 4 meV more in the first or 8 meV in the second, and that gain is counted. One that runs out of steps may have up to 50 meV left. The size correction (after Kumagai and Oba) uses a static permittivity of 12.7 to 12.8 by axis.", "Where Fe has a partly filled d or f shell, its levels are less sure, since its structures and spins are r²SCAN's, and a hybrid too can misplace such a shell.", "Only the nearest neighbours are listed, so longer bonds may be left out.", "The remaining notes are on the crystal's structure and ground state.", "The gap in r²SCAN+rVV10 is typically 20 to 30% too narrow, by our tests.", "With spin–orbit coupling a gap in r²SCAN+rVV10 is usually too narrow, so it needn't be nearer the real one than the gap without."], "values": {"host_band_gap_eV": 1.58, "stable_charges": [0, -1], "transition_levels": [{"charges": "0/-1", "above_valence_band_eV": 0.25, "below_conduction_band_eV": 1.34}]}, "structure": {"cell": {"a": 7.518, "b": 13.024, "c": 7.519, "beta": 109.38}, "sites": [["Ga", "4a", 0, 0.0828, 0], ["Al", "4a", -0.0003, 0.2496, 0.5], ["Al", "4a", 0.0005, 0.4165, 1.0003], ["Sb", "4a", 0.1244, 0.0826, 0.3736], ["Sb", "4a", 0.1244, 0.2489, 0.8752], ["Sb", "4a", 0.1266, 0.4166, 0.3756]], "relaxed_in": "r²SCAN+rVV10", "starting_structure": "a calculated one from the Alexandria database"}, "ground_state": {"method": "r²SCAN+rVV10", "program": "our DFT code", "energy_above_hull_meV_per_atom": 3, "magnetic_order": "none"}, "notes_on_the_results": {"notes": ["VASP then ran HSE06 on three of the defect's structures and on the perfect cell, with the atoms held. Those are the states that were stable in r²SCAN or might become so, and the hybrid hasn't tested any other charge. The valence-band top is the perfect cell's highest level, moved by r²SCAN's step from its k-point to the true top, and the gap of 1.6 eV is HSE06's by our DFT code. These values leave out spin–orbit coupling, which narrows the ground state's gap by 0.21 eV.", "As the Fermi level rises through the gap, the defect's charge goes from 0 to −1. (0/−1) lies 0.25 eV above the valence-band top and 1.34 eV below the conduction-band bottom. No positive state was found to be stable in the gap.", "Counting from the valence-band top, the study from r²SCAN+rVV10's energies, in the same gap, has (0/−1) at 0.56 eV; (−1/−2) at 1.38 eV.", "At a charge of −1, with four unpaired electrons and 96% of the atoms' spin on one Fe, it has 4 Sb at 2.60 Å, where Ga had 4 Sb at 2.65 Å. At a charge of 0, with five unpaired electrons and 87% of the atoms' spin on one Fe, it has 4 Sb at 2.61 Å, where Ga had 4 Sb at 2.65 Å."]}, "run_times": {"this_property": ["Our DFT code, r²SCAN single point, 2 runs (12 atoms): 10 s (3×3×3 k-mesh) and 43 s (5×5×5 k-mesh) on 4 vCPUs.", "Our DFT code, r²SCAN single point with band energies (12 atoms, 3×3×3 k-mesh, bands at 76 k-points): 12 s on 16 vCPUs (Intel Xeon).", "Our DFT code, r²SCAN single point with band energies, 4 runs (12 atoms): from 11 s (3×3×3 k-mesh, bands at 9 k-points) to 20 s (4×4×4 k-mesh, bands at 4 k-points) on 4 vCPUs (AMD EPYC), summing to 67 s.", "Our DFT code, HSE06 single point with band energies (12 atoms, 36 k-points, bands at 2 k-points): 2.2 min on 16 vCPUs (AMD EPYC).", "Our DFT code, r²SCAN DFPT Γ-point phonons, permittivity and Born charges with their ground state (12 atoms, 4×4×4 k-mesh, 6×6×6 k-mesh for the density and further k-points of its own for the field's response): 4.3 min on 16 vCPUs (AMD EPYC).", "pydefect, finite-size charge corrections, 25 runs: 2 to 4 s each on 4 vCPUs, summing to 61 s.", "Its runs, timed or not, include those on the perfect crystal, and the semilocal search for the defect's structures."]}}